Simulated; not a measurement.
{"formula": "YMgZr2Ir4", "space_group": "R-3m", "property": "optical response and colour of a metal", "method": {"name": "r²SCAN", "program": "dft", "known_error": "In our tests on 21 metals, its reflectance near 633 nm missed the measured one by 4 percentage points in the median, but by 19 to 28 in copper, TiN and AuAl₂, and in an earlier test by 38 in VN."}, "notes": ["The spectrum is that of independent particles, without local fields or spin–orbit coupling. The free electrons' damping isn't calculated, but taken as 0.1 eV. The transitions between bands are smeared by 0.1 eV, and their lifetimes, which would smooth peaks and dips, are left out.", "A reflectance is a flat surface's at normal incidence, and the colour is that of its mirror reflection in daylight. They and ε are means over polarisations. The film is free-standing and has that mean ε, and the sunlight is AM1.5G. The sphere is far smaller than the wavelength, and a value for a range is a mean over photon energy. The dip is the lowest clear local minimum from 390 to 750 nm, and its place is only rough.", "These are the figures of the magnetic order that is given, and can change much with that order. The plasma energy and colour can be far off if the moments are false.", "The lowest plasmon is taken as the first energy at which ε₁ rises through zero with an ε₂ under 2, or under 5 if that zero is sharp. The strongest peak of energy loss can lie far higher. Over 8 eV ε₁ often grazes zero, so the plasmon can be many eV wide, and another zero could have counted. Its energy hasn't been tested against measurement.", "The remaining notes are on the crystal's structure and ground state.", "The magnetic orders were compared without spin–orbit coupling, which is strong on Ir, and can change which is lowest."], "caution": "The crystal's structure or ground state is in some doubt; see the notes after the results.", "values": {"unscreened_plasma_energy_of_free_electrons_eV": 4.57, "polarisation_of_plasmon_and_onset": "none, as they are those of the mean ε", "lowest_plasmon_eV": 13.42, "interband_onset_eV": null, "reflectance_percent": {"450 nm": 40, "550 nm": 42, "633 nm": 50, "650 nm": 52}, "permittivity_at_633_nm": {"ε1": -1.6, "ε2": 14}, "dip_in_reflectance": {"wavelength_nm": 510, "reflectance_percent": 40}, "interband_ε2": {"0.5 eV": 76, "0.75 eV": 44, "1 eV": 36, "1.25 eV": 24, "1.5 eV": 20, "2 eV": 13, "3 eV": 13, "5 eV": 15}, "plasmonic_quality_−ε1/ε2_at_633_nm": 0.12, "colour_CIELAB": {"L*": 72, "a*": 6, "b*": 4, "C*": 7}, "sunlight_absorbed_by_an_opaque_piece_percent": 43, "daylight_through_a_10_nm_film_percent": 35, "width_of_hyperbolic_range_eV": 0.0, "absorption_of_a_small_sphere_in_water_um2_per_um3": {"400 to 700 nm": 16, "700 to 1350 nm": 6.1}, "mean_interband_ε2_from_800_to_2500_nm": 36}, "structure": {"cell": {"a": 4.623, "c": 22.914}, "sites": [["Y", "3a", 0, 0, 0], ["Mg", "3b", 0, 0, 0.5], ["Zr", "6c", 0, 0, 0.2449], ["Ir", "6c", 0, 0, 0.1258], ["Ir", "6c", 0, 0, 0.3779]], "relaxed_in": "r²SCAN", "starting_structure": "a calculated one from the Alexandria database"}, "ground_state": {"method": "r²SCAN", "program": "dft", "energy_above_hull_meV_per_atom": 79, "magnetic_order": "ferromagnetic"}, "notes_on_the_results": {"notes": ["The free electrons' plasma energy is 4.57 eV (4.6 across c and 4.5 along c). The mean ε₁ first rises through zero at 2.13 eV, but with an ε₂ of 13 that is too damped to count as a plasmon. The lowest zero that is sharp, or has little loss, is the plasmon at 13.42 eV.", "Up to 8 eV, the mean ε₂ of the transitions between bands has a local peak of 19 at 4.3 eV. It is already over 1 at 0.3 eV, the lowest energy that is looked at, so no onset is given. A clear window, in which it stays under 1 just above the plasmon, is looked for only where the plasmon lies under 5 eV.", "The absorption of a small sphere of it in water has no strong, clear peak between 0.5 and 5 eV, but rises to 36 μm² per μm³ by 5 eV. The sphere's plasmon needs ε₁ near −3.5 and a small ε₂.", "From 4.46 eV to 4.56 eV, ε₁ is negative for one polarisation and positive for another. But to count as hyperbolic it has to be larger in size than ε₂ in both, and no such range is 0.05 eV wide. Within that stretch it comes nearest at 4.50 eV, where ε is −0.51 + 18i across c and 0.50 + 18i along c.", "The remaining notes are on the crystal's structure and ground state.", "DFT often gives a metal weak moments that the real one lacks, so this one's may not be real.", "Spin–orbit coupling takes the ground state's density of states at the Fermi level from 0.39 to 0.51 per eV per atom."]}, "run_times": {"this_property": ["r²SCAN single point with independent-particle optics (8 atoms, 784 k-points, 136 bands, k·p interpolation between the k-points, spin-polarised): 95 s on 16 vCPUs (Intel Xeon)."]}}